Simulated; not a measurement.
{"formula": "LaRh2", "space_group": "Fd-3m", "property": "phonon-limited electrical resistivity", "method": {"name": "Harmonic phonons and their coupling to the electrons by linear response in r²SCAN, without spin–orbit coupling, and then the Boltzmann equation, whose result our own script scales to the converged plasma energy", "program": "dft", "known_error": "In our tests it gave 0.35 to 1.6 times the measured resistivities of 37 compounds, and typically 0.85 times."}, "notes": ["The mesh of phonons stands for a supercell 13 Å wide. The electrons' smearing of 0.4 eV, with which the phonons were calculated, can hide a weak charge-density wave. For the sums over the Fermi surface, the phonons and their coupling were interpolated onto a much denser mesh.", "The wire is a square one along an edge of the cubic cell, whose walls scatter every electron diffusely. Wires in other directions may differ: in our two tests on cubic metals, they gave up to 7% more in NiAl, and about twice as much in ReO₃.", "In our tests on 20 superconductors, λ in r²SCAN was typically 1.5 times the value inferred from experiment."], "caution": "Some of these results are doubtful; see the notes after them.", "structure": {"origin_choice": 2, "cell": {"a": 7.651}, "sites": [["La", "8a", 0.125, 0.125, 0.125], ["Rh", "16d", 0.5, 0.5, 0.5]], "relaxed_in": "r²SCAN", "starting_structure": "a measured one from the Crystallography Open Database"}, "values": {"resistivity_300K_microohm_cm": 28, "resistivity_rise_300K_percent_per_K": 0.35, "resistivity_77K_microohm_cm": 5.3, "resistivity_of_8nm_wire_along_best_of_three_axes_300K_microohm_cm": 53, "current_weighted_mean_free_path_300K_nm": 6.8, "drude_lifetime_300K_fs": 13, "electronic_thermal_conductivity_by_wiedemann_franz_300K_W_per_m_K": 26, "plasma_energy_eV": 3.7, "root_mean_square_fermi_speed_1e6_m_per_s": 0.48, "states_of_both_spins_at_fermi_level_per_eV_per_atom": 0.42, "electron_phonon_coupling_lambda": 0.31, "transport_electron_phonon_coupling": 0.32, "phonon_energy_below_which_half_of_the_transport_coupling_lies_meV": 13, "phonon_energy_below_which_half_of_the_resistivity_at_77K_lies_meV": 11}, "ground_state": {"method": "r²SCAN", "program": "dft", "energy_above_hull_meV_per_atom": 0, "magnetic_order": "none"}, "notes_on_the_results": {"notes": ["In μΩ cm, the resistivity is 1207 times the transport coupling, λ_tr, over the square of the plasma energy in eV, times 0.98 for how fully 300 K excites the phonons, and times 0.99 for the rest: the current favours the states that scatter least, and the bands change within kT of the Fermi level. The rise with temperature and the value at 77 K are by Ziman's formula, which at 77 K lay 10 to 80% above the full Boltzmann equation in our tests.", "The mean free path isn't scaled to the converged plasma energy, and its convergence with the mesh for the Fermi surface wasn't checked. With an eighth of the points on the mesh for the Fermi surface, the resistivity comes out 1% lower, and the wire's differs by 7%. The full mesh's density of states is within 3% of the converged one. The phonons' own mesh wasn't refined. At q = (0.5, 0.5, 0.5) in the reciprocal axes of the cell that is given, where a distortion would double the primitive cell, the phonons are merely interpolated, so an instability there could be missed."]}, "run_times": {"this_property": ["r²SCAN single point, 2 runs (6 atoms): 5 s (5×5×5 k-mesh) and 6 s (9×9×9 k-mesh) on 4 vCPUs (AMD EPYC).", "r²SCAN relaxation (6 atoms, 7×7×7 k-mesh, 2 steps): 6 s on 4 vCPUs (AMD EPYC).", "r²SCAN DFPT electron–phonon coupling with its ground state, Boltzmann resistivity and Eliashberg equations (6 atoms, 432 k-points, 16-point q-mesh, 8,192-point fine k- and q-mesh): 65 min on 16 vCPUs (Intel Xeon).", "Together these used 17 vCPU-hours."]}}